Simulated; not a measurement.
{"formula": "LaSiP", "space_group": "Cmcm", "property": "plasma frequency and Fermi velocity", "method": {"name": "r²SCAN", "program": "The DFT code and BoltzTraP2 26.3.1", "known_error": "In our tests on 28 metals, its plasma frequencies missed the measured ones by 13% in the median and were mostly too high, most of all in the magnets Fe and FeSn, at 1.7 and 2.6 times the measured."}, "notes": ["BoltzTraP2 interpolated the bands from 4784 irreducible k-points. The sums over the Fermi surface are at 300 K, without spin–orbit coupling. The plasma frequency is Drude's, unscreened. All electrons are taken to have one mean free path λ, which isn't calculated. Correlations that make electrons heavier are left out."], "structure": {"cell": {"a": 4.199, "b": 15.361, "c": 4.324}, "sites": [["La", "4c", 0, 0.1311, 0.25], ["Si", "4c", 0, 0.4719, 0.25], ["P", "4c", 0, 0.3298, 0.25]], "relaxed_in": "r²SCAN", "starting_structure": "a calculated one from the Alexandria database"}, "values": {"plasma_frequency_eV": 4.14, "rms_fermi_velocity_1e5_m_per_s": 8.36, "resistivity_times_mean_free_path_1e-16_ohm_m2": 25.0, "lowest_plasma_frequency_eV": 0.77, "highest_plasma_frequency_eV": 6.05, "resistivity_times_mean_free_path_along_best_axis_1e-16_ohm_m2": 12.2, "resistivity_times_mean_free_path_along_worst_axis_1e-16_ohm_m2": 507}, "ground_state": {"method": "r²SCAN", "program": "dft", "energy_above_hull_meV_per_atom": 98, "magnetic_order": "none"}, "notes_on_the_results": {"notes": ["The plasma frequency is 6.05 eV along c, 3.77 along a and 0.77 along b, with a root mean square of 4.14. On their own k-mesh, these sums have 0.22 states per eV and atom at the Fermi level.", "The resistivity times λ is 12.2 × 10⁻¹⁶ Ω m² along c, 27.6 along a and 507 along b, with a harmonic mean of 25.0."]}, "run_times": {"this_property": ["r²SCAN single point with band energies (6 atoms, 336 k-points, bands at 112 k-points): 8 s on 4 vCPUs (AMD EPYC).", "r²SCAN single point with band energies, 9 runs (6 atoms, 336 k-points): from 7 s (bands at 654 k-points) to 19 s (bands at 2,392 k-points) on 16 vCPUs (AMD EPYC), summing to 99 s.", "BoltzTraP2, band interpolation and Boltzmann transport, 4 runs (6 atoms, 3 bands): from 4 s (112 irreducible k-points) to 15 s (1,734 irreducible k-points) on 4 vCPUs (AMD EPYC), summing to 29 s.", "BoltzTraP2, band interpolation and Boltzmann transport (6 atoms, 3 bands, 4,784 irreducible k-points): 1.9 min on 32 vCPUs (AMD EPYC).", "Together these used 90 vCPU-minutes."]}}